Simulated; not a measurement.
{"formula": "C32H24N2O2", "space_group": "P-1", "property": "relaxed structure and formation energy", "method": {"name": "r²SCAN+rVV10", "program": "dft", "known_error": "On molecular and organic crystals with hydrogen in our tests, none with a Hubbard U, it put 14 formation energies 0.1 eV per atom below their measured enthalpies, and made volumes 5% too small, on average. Its competing phases and elements may have used any of our builds. Put on one zero, their energies agreed within 0.13 meV per atom in nine of ten, but about one magnetic run in fifty ended in another state."}, "notes": ["The hull is built from a list of measured and predicted phases of these elements, in the same method. Most of those were relaxed by a learned potential and then loosely by DFT, which in a few left the potential's cell as it was.", "The formation energy leaves out zero-point energy, which matters with so much hydrogen.", "The cohesive energy is relative to free atoms, and not to free molecules.", "An organic compound can lie far above the hull and still keep, since its bonds change only over high barriers.", "The groups are judged by their atoms' distances, and leave out bonds to metals.", "A label such as C1 counts that element's sites, in the structure's order.", "The formation energy is relative to graphite, H₂ molecules, O₂ molecules and N₂ molecules.", "Our list of phases has no other structure of this formula, so none was compared."], "caution": "Some of these results are doubtful; see the notes after them.", "structure": {"cell": {"a": 5.776, "b": 7.855, "c": 12.697, "alpha": 73.54, "beta": 81.48, "gamma": 86.15}, "sites": [["C", "2i", 0.0073, 0.2431, 0.1166], ["C", "2i", 0.0567, 0.5878, 0.7495], ["C", "2i", 0.121, 0.3135, 0.3045], ["C", "2i", 0.1144, 0.6192, 0.8459], ["C", "2i", 0.1849, 0.1457, 0.1708], ["C", "2i", 0.2441, 0.1811, 0.2648], ["C", "2i", 0.2583, 0.1641, 0.6737], ["C", "2i", 0.2972, 0.2311, 0.851], ["C", "2i", 0.2963, 0.5198, 0.9067], ["C", "2i", 0.3076, 0.6987, 0.4257], ["C", "2i", 0.341, 0.1614, 0.5657], ["C", "2i", 0.3927, 0.2343, 0.7333], ["C", "2i", 0.3888, 0.6986, 0.3168], ["C", "2i", 0.4122, 0.5655, 0.9829], ["C", "2i", 0.4207, 0.6994, 0.0394], ["C", "2i", 0.4421, 0.7685, 0.4848], ["H", "2i", 0.0408, 0.7881, 0.9549], ["H", "2i", 0.0879, 0.1113, 0.7121], ["H", "2i", 0.1639, 0.3411, 0.3782], ["H", "2i", 0.1069, 0.2489, 0.8597], ["H", "2i", 0.1537, 0.49, 0.7142], ["H", "2i", 0.1378, 0.6446, 0.4641], ["H", "2i", 0.2352, 0.1042, 0.5213], ["H", "2i", 0.2755, 0.0407, 0.1396], ["H", "2i", 0.283, 0.645, 0.2707], ["H", "2i", 0.3344, 0.1002, 0.9062], ["H", "2i", 0.3839, 0.1048, 0.3068], ["H", "2i", 0.3783, 0.7683, 0.5696], ["O", "2i", 0.307, 0.8369, 0.0405], ["N", "2i", 0.3949, 0.3593, 0.8946]], "relaxed_in": "r²SCAN+rVV10", "before_relaxation": {"source": "a measured one from the Crystallography Open Database", "space_group": "P-1", "cell": {"a": 5.85, "b": 7.828, "c": 13.076, "alpha": 74.62, "beta": 83.44, "gamma": 86.91}, "sites": [["C", "2i", 0.0111, 0.2511, 0.1138], ["C", "2i", 0.0787, 0.6002, 0.7467], ["C", "2i", 0.0942, 0.2997, 0.3086], ["C", "2i", 0.1198, 0.6211, 0.8457], ["C", "2i", 0.1836, 0.1529, 0.1691], ["C", "2i", 0.227, 0.1775, 0.2662], ["C", "2i", 0.2657, 0.1593, 0.6757], ["C", "2i", 0.2955, 0.2325, 0.8486], ["C", "2i", 0.2997, 0.5212, 0.9071], ["C", "2i", 0.3171, 0.6907, 0.414], ["C", "2i", 0.3474, 0.1588, 0.5722], ["C", "2i", 0.3923, 0.2359, 0.7355], ["C", "2i", 0.3978, 0.6907, 0.3102], ["C", "2i", 0.4141, 0.5656, 0.9826], ["C", "2i", 0.4244, 0.701, 0.0392], ["C", "2i", 0.4443, 0.7654, 0.4734], ["H", "2i", 0.0189, 0.7681, 0.9521], ["H", "2i", 0.1224, 0.1071, 0.7063], ["H", "2i", 0.1215, 0.3151, 0.3758], ["H", "2i", 0.1275, 0.2564, 0.8497], ["H", "2i", 0.169, 0.5174, 0.7168], ["H", "2i", 0.1736, 0.6391, 0.4447], ["H", "2i", 0.2601, 0.1061, 0.5322], ["H", "2i", 0.2726, 0.0682, 0.1403], ["H", "2i", 0.3085, 0.6401, 0.27], ["H", "2i", 0.3192, 0.1116, 0.8946], ["H", "2i", 0.3467, 0.1112, 0.3035], ["H", "2i", 0.3892, 0.7646, 0.5448], ["O", "2i", 0.3143, 0.8383, 0.0389], ["N", "2i", 0.3957, 0.3592, 0.8946]]}}, "values": {"formation_energy_eV_per_atom": -0.046, "energy_above_hull_meV_per_atom": 186, "cohesive_energy_eV_per_atom": 5.35, "band_gap_eV": 1.27, "gap_is_direct": false, "least_direct_gap_eV": 1.49, "density_g_per_cm3": 1.42, "volume_Å3_per_atom": 9.1, "magnetic_order": "none", "covalent_groups_of_non_metals_per_formula_unit": {"C32H24N2O2": 1}, "dimensions_of_bonding": 0, "is_polar": false, "nearest_neighbours_Å": {"C–H": 1.08, "C–O": 1.23, "C–C": 1.38, "C–N": 1.39}, "neighbours": {"C1, C2, C3, C5, C6, C7, C10, C11, C13 and C16": "1 H at 1.08 to 1.09 Å and 2 C at 1.38 to 1.41 Å (C–C–C 119 to 121°)", "C4, C12 and C14": "3 C at 1.39 to 1.51 Å", "C8": "2 H at 1.09 and 1.10 Å (107° apart), 1 N at 1.46 Å and 1 C at 1.51 Å (N–C–C 116°)", "C9": "1 N at 1.39 Å and 2 C at 1.39 and 1.45 Å", "C15": "1 O at 1.23 Å, 1 N at 1.42 Å and 1 C at 1.44 Å", "H1, H2, H3, H4, H5, H6, H7, H8, H9, H10, H11 and H12": "1 C at 1.08 to 1.10 Å", "O": "1 C at 1.23 Å", "N": "3 C (1 at 1.39, 1 at 1.42 and 1 at 1.46 Å)"}, "lowest_mixture_of_other_formulas": [{"formula": "C", "share_of_atoms": 0.475}, {"formula": "CH4", "space_group": "I-43m", "share_of_atoms": 0.292, "formation_energy_eV_per_atom": -0.258, "structure_is_from": "the Materials Project"}, {"formula": "NH3·H2O", "space_group": "Pbca", "share_of_atoms": 0.233, "formation_energy_eV_per_atom": -0.675}], "energy_above_that_mixture_meV_per_atom": 186}, "measured": ["Measured at 153 K: a = 5.850 Å, b = 7.828 Å, c = 13.076 Å, α = 74.62°, β = 83.44° and γ = 86.91° (Calvo-Castro et al., Crystal Growth & Design, 2014; COD 4511790). The relaxed volume is 4.8% smaller. In the measured cell, the relaxed fractional coordinates put every atom but H within 0.19 Å of its measured place, and every H within 0.34 Å. A measured place of H is often rough, above all where it was found with X-rays, which hardly see H and put it too near the atom that it is bonded to."], "notes_on_the_results": {"notes": ["DFT reaches this structure both by itself and after a learned potential has taken the relaxation's first steps. No distortion of lower symmetry was looked for, except any that an order of spins or orbitals brings, so the crystal may be unstable against one.", "The strongest bonds, judged by their lengths, form separate C₃₂H₂₄O₂N₂ groups, and the shortest contact between those is H–H at 2.27 Å. Between atoms other than H it is C–C at 3.24 Å.", "No moments survive from a start with parallel spins.", "The band gap is indirect, from the zone-boundary point k = (0, 0.5, 0) to the zone-boundary point k = (0.5, 0, 0). The least direct gap lies at the zone-boundary point k = (0, 0.5, 0). Here k is in the reciprocal axes of the conventional cell.", "In our tests on crystals of molecules, so narrow a gap in r²SCAN+rVV10 was typically 25 to 40% narrower than HSE06's, which may itself be too narrow."]}, "run_times": {"relaxation_and_ground_state": ["The learned potential PET-MAD, first guess at the structure, which DFT may not use (60 atoms): 57 s on 4 vCPUs (AMD EPYC).", "r²SCAN+rVV10 single point, 2 runs (60 atoms, spin-polarised): 19 s (18 k-points) and 21 s (24 k-points) on 16 vCPUs (Intel Xeon).", "r²SCAN+rVV10 relaxation, 4 runs (60 atoms): from 14 s (24 k-points, 2 steps) to 38 s (18 k-points, 15 steps) on 16 vCPUs (Intel Xeon), summing to 1.9 min.", "r²SCAN+rVV10 single point with band energies, 2 runs (60 atoms, 24 k-points, bands at 104 k-points): 31 to 40 s each on 16 vCPUs (Intel Xeon).", "Together these used 64 vCPU-minutes."]}}